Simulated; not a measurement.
{"formula": "Pd14CuGe", "space_group": "Amm2", "property": "orbital make-up of the electronic states", "method": {"name": "r²SCAN, with Löwdin's projections of the states", "program": "our DFT code", "known_error": "In our tests on 61 crystals, our DFT code and VASP agreed within 0.05 eV on a centre and 1 point on a share nine times in ten, but another choice of orbitals often changes a share by 10 to 60% of itself, and typically moves a centre by 0.1 eV, or by 0.3 for an early metal's d and 0.7 for a metal's p."}, "notes": ["Our DFT code projects the states on free atoms' orbitals, made orthogonal by Löwdin's method, and our own script averages over energy, so counts and shares are approximate.", "A shell's centre is the mean energy of the middle 80% of its filled states, over all its element's atoms, and its marks are the means around their 10% and 90% points. Its count includes its share of the bonds, so a formally empty shell has one too.", "Energies are from the Fermi level, and states are counted down to −12 eV, or −17 for Ge 4s and Ge 4p. A shell may have gaps between its marks, so its centre is a mean and needn't be a level. Weight in a distant band can pull a mark far out, and the centre too.", "Densities of states are of both spins, and are converged to about 5%, except beside narrow peaks and in dips. Those at the Fermi level are averaged over about 0.1 eV, so beside a steep edge they take in its tail.", "The rest of the states lies in shells that aren't named, such as most elements' outer s, or in no orbital, as between the atoms. Most metals' empty p shells aren't projected on, so their neighbours' counts and shares take in part of that weight."], "caution": "The crystal's structure or ground state is in some doubt; see the notes after the results.", "values": {"filled_shells": {"Pd 4d": {"electrons_per_atom": 9.3, "centre_eV": -2.55, "lower_mark_eV": -4.6, "upper_mark_eV": -0.5}, "Cu 3d": {"electrons_per_atom": 9.8, "centre_eV": -2.1, "lower_mark_eV": -3.7, "upper_mark_eV": -0.8}, "Ge 4s": {"electrons_per_atom": 1.4, "centre_eV": -9.14, "lower_mark_eV": -10.2, "upper_mark_eV": -2.0}, "Ge 4p": {"electrons_per_atom": 2.6, "centre_eV": -4.43, "lower_mark_eV": -5.9, "upper_mark_eV": -1.5}}, "states_at_the_fermi_level_per_eV_per_atom": 1.15, "mean_states_per_eV_per_atom_in_ranges_from_the_fermi_level": {"−1.5 to 0 eV": 1.75, "−0.3 to 0 eV": 1.62, "0 to 0.3 eV": 0.81, "0 to 1.5 eV": 0.4}, "shares_at_the_fermi_level_percent": {"Pd 4d": 91, "Ge 4p": 1, "Cu 3d": 1, "Ge 4s": 1, "the rest": 5}, "states_at_the_fermi_level_per_eV_per_atom_of_its_element": {"Pd 4d": 1.2, "Cu 3d": 0.22, "Ge 4s": 0.11, "Ge 4p": 0.24}}, "structure": {"cell": {"a": 8.967, "b": 5.597, "c": 9.394}, "sites": [["Pd", "2a", 0, 0, 0], ["Pd", "2a", 0, 0, 0.4978], ["Pd", "4c", 0.2468, 0, 0.6728], ["Pd", "4c", 0.249, 0, 0.1766], ["Pd", "4d", 0, 0.2499, 0.7517], ["Pd", "4e", 0.5, 0.2485, 0.6186], ["Pd", "8f", 0.2658, 0.2466, 0.923], ["Cu", "2b", 0.5, 0, 0.3595], ["Ge", "2b", 0.5, 0, 0.8562]], "relaxed_in": "r²SCAN", "starting_structure": "a calculated one from the Alexandria database"}, "ground_state": {"method": "r²SCAN", "program": "our DFT code", "energy_above_hull_meV_per_atom": 41, "magnetic_order": "ferromagnetic", "kind_of_order_is_decided_in_this_method": false}, "notes_on_the_results": {"notes": ["Within 1.5 eV of the Fermi level the density of states, per eV and atom and averaged over about 0.1 eV, is highest (1.99) at −0.40 eV. Within 1.5 eV of the Fermi level it is lowest (0.23) at +1.40 eV.", "The remaining notes are on the crystal's structure and ground state.", "The magnetic order is undecided, since the lowest states are too close to rank with confidence. DFT often gives a metal weak moments that the real one lacks, so this one's may not be real."]}, "run_times": {"this_property": ["Our DFT code, r²SCAN single point with density of states (16 atoms, 256 k-points, 1,568-point k-mesh for the density of states, spin-polarised): 8.8 min on 16 vCPUs (Intel Xeon)."]}}